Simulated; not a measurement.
{"material": "Al₀.₂₅Ga₀.₇₅N/In₀.₁₂₅Al₀.₈₇₅N on GaN(0001)", "family": "junctions of wurtzite nitrides and oxides", "design": {"substrate": "GaN", "face": "0001", "first": "Al0.25Ga0.75N", "second": "In0.125Al0.875N"}, "junction": "Al₀.₂₅Ga₀.₇₅N/In₀.₁₂₅Al₀.₈₇₅N on GaN(0001)", "substrate": "GaN", "face": "0001", "method": "VASP. Each layer is strained to the substrate's lattice and relaxed in r²SCAN+rVV10. Its band edges are HSE06's, plus the shift that spin–orbit coupling gives the valence edge in r²SCAN. A superlattice of the two, relaxed in r²SCAN, lines them up. An alloy's conduction edge is the centre of its lowest unfolded valley.", "check_against_measurements": {"summary": "Against ten measured wurtzite junctions, all with GaN or ZnO as one side, changes in the barrier for holes were worse than predicting none. That comes from ScAlN on GaN, which missed a second-hand value (Jin et al., 2020, as quoted by Lonergan et al., 2026) by 0.79 eV. Our DFT code gives the same barrier within 0.01, and the cause is unchecked. Scandium was left out of these rules after that was seen. The other nine missed by 0.07 on average, where their measured barriers average only 0.11 and none is over 0.25, so they miss the bar too. Of four barriers for electrons, two came out at about half the measured value, and one at over twice it. Larger barriers are unchecked, and the gaps weren't scored.", "properties": {"barrier for electrons": {"bar": "missed, with only four measured junctions against the six needed, which were 0.18 eV off on barriers that average 0.33", "least_change_taken_as_resolved": "0.35 eV"}, "barrier for holes": {"bar": "missed, with an error in a change of 0.25 eV, or 0.09 without one junction with scandium, where predicting no change has 0.17 and the bar is half of that", "least_change_taken_as_resolved": "0.35 eV"}}, "failed": {"barrier for holes, counting one junction with scandium, which was then left out of the family": "an error in a change of 0.25 eV, against a bar of 0.09 and 0.17 for predicting no change"}}, "limits": "The atoms are at rest and the interfaces abrupt. Each layer is taken as coherent and uniform, whether or not it could be grown so. This method's gaps are mostly too small, by up to about 0.3 eV in cubic III–V compounds, 0.5 in cubic II–VI ones and 0.9 in ZnO, so it can close a narrow gap that is really open. On this polar face the layers' polarisation gives them fields. The barriers are the steps at the interfaces, without those. An alloy's small cell can split its top valence bands without any strain, which lifts its valence edge. The small cell also mixes the valleys, so the conduction edge can lie 0.3 eV above the cell's lowest level, and is then uncertain by about 0.1. The line-up is the mean over two cuts of the alloy's cell, of which the first is shown.", "definition": "A barrier is the step in energy that a carrier meets in passing from the first layer into the second, as the mean of the superlattice's two interfaces. For electrons it is the second layer's conduction edge less the first's, and for holes the first layer's valence edge less the second's.", "barriers_eV": {"HSE06": {"electrons": 0.358, "holes": 0.296}, "HSE06 with spin–orbit coupling": {"electrons": 0.358, "holes": 0.297}}, "alignment_as_calculated": "of type I, with both carriers in the first layer, though its smaller barrier is near enough to zero for the method's error to change the type", "fields_along_0001_in_the_superlattices_layers_MV_per_cm": [-2.2, 3.0], "first_layer": {"material": "Al0.25Ga0.75N", "cell": "one special quasirandom structure of 32 atoms", "unstrained_a_by_Vegards_law_A": 3.162, "mean_strain_in_plane_percent": 0.63, "strain_along_growth_axis_percent": -0.18, "mean_tensile_stress_in_plane_GPa": 3.1, "mean_bond_lengths_A": {"Al–N": 1.901, "Ga–N": 1.952}, "band_gap_eV": {"HSE06": 3.684, "HSE06 with spin–orbit coupling": 3.683}, "HSE06_valleys_above_conduction_edge_eV": {"Γ": [0.0], "U": [1.89, 1.89, 1.88], "K": [2.65], "M": [2.69, 2.66, 2.66]}, "r2SCAN_splitting_of_top_two_valence_bands_by_strain_and_the_cells_low_symmetry_eV": 0.035, "structure_before_relaxing": {"cell_A": [[6.364, 0.0, 0.0], [-3.182, 5.511, 0.0], [0.0, 0.0, 10.217]], "symbols": ["Al", "N", "Ga", "N", "Ga", "N", "Ga", "N", "Ga", "N", "Al", "N", "Ga", "N", "Ga", "N", "Ga", "N", "Ga", "N", "Al", "N", "Ga", "N", "Ga", "N", "Ga", "N", "Al", "N", "Ga", "N"], "positions_A": [[0.0, 1.837, 1.277], [0.0, 1.837, 3.193], [1.591, 0.919, 3.831], [1.591, 0.919, 0.639], [0.0, 1.837, 6.386], [0.0, 1.837, 8.302], [1.591, 0.919, 8.94], [1.591, 0.919, 5.747], [-1.591, 4.593, 1.277], [-1.591, 4.593, 3.193], [0.0, 3.674, 3.831], [0.0, 3.674, 0.639], [-1.591, 4.593, 6.386], [-1.591, 4.593, 8.302], [0.0, 3.674, 8.94], [0.0, 3.674, 5.747], [3.182, 1.837, 1.277], [3.182, 1.837, 3.193], [4.773, 0.919, 3.831], [4.773, 0.919, 0.639], [3.182, 1.837, 6.386], [3.182, 1.837, 8.302], [4.773, 0.919, 8.94], [4.773, 0.919, 5.747], [1.591, 4.593, 1.277], [1.591, 4.593, 3.193], [3.182, 3.674, 3.831], [3.182, 3.674, 0.639], [1.591, 4.593, 6.386], [1.591, 4.593, 8.302], [3.182, 3.674, 8.94], [3.182, 3.674, 5.747]]}, "structure_after_relaxing": {"cell_A": [[6.364, 0.0, 0.0], [-3.182, 5.511, 0.0], [0.0, 0.0, 10.238]], "symbols": ["Al", "N", "Ga", "N", "Ga", "N", "Ga", "N", "Ga", "N", "Al", "N", "Ga", "N", "Ga", "N", "Ga", "N", "Ga", "N", "Al", "N", "Ga", "N", "Ga", "N", "Ga", "N", "Al", "N", "Ga", "N"], "positions_A": [[-0.002, 1.839, 1.278], [-0.004, 1.877, 3.183], [1.586, 0.923, 3.83], [1.555, 0.938, 0.673], [0.0, 1.843, 6.38], [-0.0, 1.839, 8.323], [1.593, 0.923, 8.95], [1.625, 0.94, 5.781], [-1.59, 4.59, 1.278], [-1.56, 4.571, 3.239], [0.001, 3.669, 3.828], [0.002, 3.634, 0.667], [-1.582, 4.59, 6.378], [-1.586, 4.593, 8.329], [0.007, 3.675, 8.951], [0.037, 3.692, 5.725], [3.183, 1.837, 1.269], [3.184, 1.839, 3.212], [4.776, 0.92, 3.839], [4.809, 0.936, 0.664], [3.184, 1.836, 6.385], [3.182, 1.833, 8.281], [4.771, 0.915, 8.94], [4.74, 0.9, 5.8], [1.589, 4.593, 1.28], [1.558, 4.574, 3.233], [3.179, 3.674, 3.85], [3.179, 3.676, 0.641], [1.586, 4.591, 6.372], [1.585, 4.593, 8.271], [3.175, 3.673, 8.927], [3.148, 3.654, 5.81]]}}, "second_layer": {"material": "In0.125Al0.875N", "cell": "one special quasirandom structure of 32 atoms", "unstrained_a_by_Vegards_law_A": 3.157, "mean_strain_in_plane_percent": 0.79, "strain_along_growth_axis_percent": -0.35, "mean_tensile_stress_in_plane_GPa": 3.5, "mean_bond_lengths_A": {"Al–N": 1.909, "In–N": 2.1}, "band_gap_eV": {"HSE06": 4.338, "HSE06 with spin–orbit coupling": 4.338}, "HSE06_valleys_above_conduction_edge_eV": {"Γ": [0.0], "U": [1.48, 1.49, 1.48], "K": [1.84], "M": [2.26, 2.24, 2.26]}, "r2SCAN_splitting_of_top_two_valence_bands_by_strain_and_the_cells_low_symmetry_eV": 0.122, "structure_before_relaxing": {"cell_A": [[6.364, 0.0, 0.0], [-3.182, 5.511, 0.0], [0.0, 0.0, 10.078]], "symbols": ["In", "N", "Al", "N", "Al", "N", "Al", "N", "Al", "N", "In", "N", "Al", "N", "Al", "N", "Al", "N", "Al", "N", "Al", "N", "Al", "N", "Al", "N", "Al", "N", "Al", "N", "Al", "N"], "positions_A": [[0.0, 1.837, 1.26], [0.0, 1.837, 3.149], [1.591, 0.919, 3.779], [1.591, 0.919, 0.63], [0.0, 1.837, 6.299], [0.0, 1.837, 8.189], [1.591, 0.919, 8.818], [1.591, 0.919, 5.669], [-1.591, 4.593, 1.26], [-1.591, 4.593, 3.149], [0.0, 3.674, 3.779], [0.0, 3.674, 0.63], [-1.591, 4.593, 6.299], [-1.591, 4.593, 8.189], [0.0, 3.674, 8.818], [0.0, 3.674, 5.669], [3.182, 1.837, 1.26], [3.182, 1.837, 3.149], [4.773, 0.919, 3.779], [4.773, 0.919, 0.63], [3.182, 1.837, 6.299], [3.182, 1.837, 8.189], [4.773, 0.919, 8.818], [4.773, 0.919, 5.669], [1.591, 4.593, 1.26], [1.591, 4.593, 3.149], [3.182, 3.674, 3.779], [3.182, 3.674, 0.63], [1.591, 4.593, 6.299], [1.591, 4.593, 8.189], [3.182, 3.674, 8.818], [3.182, 3.674, 5.669]]}, "structure_after_relaxing": {"cell_A": [[6.364, 0.0, 0.0], [-3.182, 5.511, 0.0], [0.0, 0.0, 10.091]], "symbols": ["In", "N", "Al", "N", "Al", "N", "Al", "N", "Al", "N", "In", "N", "Al", "N", "Al", "N", "Al", "N", "Al", "N", "Al", "N", "Al", "N", "Al", "N", "Al", "N", "Al", "N", "Al", "N"], "positions_A": [[-0.0, 1.823, 1.212], [-0.0, 1.698, 3.331], [1.598, 0.904, 3.81], [1.73, 0.857, 0.556], [-0.0, 1.807, 6.335], [-0.0, 1.82, 8.252], [1.617, 0.911, 8.773], [1.601, 0.899, 5.729], [-1.598, 4.612, 1.183], [-1.717, 4.679, 3.086], [0.0, 3.72, 3.814], [0.0, 3.822, 0.577], [-1.614, 4.589, 6.344], [-1.616, 4.591, 8.229], [0.0, 3.694, 8.759], [-0.0, 3.671, 5.941], [3.182, 1.826, 1.23], [3.182, 1.835, 3.18], [4.766, 0.904, 3.81], [4.634, 0.857, 0.556], [3.182, 1.84, 6.282], [3.182, 1.85, 8.177], [4.747, 0.911, 8.773], [4.763, 0.899, 5.729], [1.598, 4.612, 1.183], [1.717, 4.679, 3.086], [3.182, 3.693, 3.738], [3.182, 3.661, 0.63], [1.614, 4.589, 6.344], [1.616, 4.591, 8.229], [3.182, 3.663, 8.812], [3.182, 3.676, 5.674]]}}, "superlattice_before_relaxing": {"cell_A": [[6.364, 0.0, 0.0], [-3.182, 5.511, 0.0], [0.0, 0.0, 30.493]], "symbols": ["Al", "N", "Ga", "N", "Ga", "N", "Ga", "N", "Ga", "N", "Al", "N", "Ga", "N", "Ga", "N", "Ga", "N", "Ga", "N", "Al", "N", "Ga", "N", "Ga", "N", "Ga", "N", "Al", "N", "Ga", "N", "Al", "N", "Ga", "N", "Ga", "N", "Al", "N", "Ga", "N", "Ga", "N", "Ga", "N", "Ga", "N", "In", "N", "Al", "N", "Al", "N", "Al", "N", "Al", "N", "In", "N", "Al", "N", "Al", "N", "Al", "N", "Al", "N", "Al", "N", "Al", "N", "Al", "N", "Al", "N", "Al", "N", "Al", "N", "In", "N", "Al", "N", "Al", "N", "In", "N", "Al", "N", "Al", "N", "Al", "N", "Al", "N"], "positions_A": [[-0.002, 1.839, 1.278], [-0.004, 1.877, 3.183], [1.586, 0.923, 3.83], [1.555, 0.938, 0.673], [0.0, 1.843, 6.38], [-0.0, 1.839, 8.323], [1.593, 0.923, 8.95], [1.625, 0.94, 5.781], [-1.59, 4.59, 1.278], [-1.56, 4.571, 3.239], [0.001, 3.669, 3.828], [0.002, 3.634, 0.667], [-1.582, 4.59, 6.378], [-1.586, 4.593, 8.329], [0.007, 3.675, 8.951], [0.037, 3.692, 5.725], [3.183, 1.837, 1.269], [3.184, 1.839, 3.212], [4.776, 0.92, 3.839], [4.809, 0.936, 0.664], [3.184, 1.836, 6.385], [3.182, 1.833, 8.281], [4.771, 0.915, 8.94], [4.74, 0.9, 5.8], [1.589, 4.593, 1.28], [1.558, 4.574, 3.233], [3.179, 3.674, 3.85], [3.179, 3.676, 0.641], [1.586, 4.591, 6.372], [1.585, 4.593, 8.271], [3.175, 3.673, 8.927], [3.148, 3.654, 5.81], [-0.002, 1.839, 11.515], [-0.004, 1.877, 13.421], [1.586, 0.923, 14.068], [1.555, 0.938, 10.91], [-1.59, 4.59, 11.516], [-1.56, 4.571, 13.477], [0.001, 3.669, 14.066], [0.002, 3.634, 10.905], [3.183, 1.837, 11.507], [3.184, 1.839, 13.45], [4.776, 0.92, 14.077], [4.809, 0.936, 10.902], [1.589, 4.593, 11.518], [1.558, 4.574, 13.471], [3.179, 3.674, 14.088], [3.179, 3.676, 10.879], [-0.0, 1.823, 16.569], [-0.0, 1.698, 18.688], [1.598, 0.904, 19.167], [1.73, 0.857, 15.913], [-0.0, 1.807, 21.692], [-0.0, 1.82, 23.609], [1.617, 0.911, 24.13], [1.601, 0.899, 21.086], [-1.598, 4.612, 16.54], [-1.717, 4.679, 18.442], [-0.0, 3.72, 19.17], [-0.0, 3.822, 15.934], [-1.614, 4.589, 21.701], [-1.616, 4.591, 23.586], [-0.0, 3.694, 24.116], [-0.0, 3.671, 21.298], [3.182, 1.826, 16.586], [3.182, 1.835, 18.537], [4.766, 0.904, 19.167], [4.634, 0.857, 15.913], [3.182, 1.84, 21.639], [3.182, 1.85, 23.534], [4.747, 0.911, 24.13], [4.763, 0.899, 21.086], [1.598, 4.612, 16.54], [1.717, 4.679, 18.442], [3.182, 3.693, 19.095], [3.182, 3.661, 15.987], [1.614, 4.589, 21.701], [1.616, 4.591, 23.586], [3.182, 3.663, 24.168], [3.182, 3.676, 21.031], [-0.0, 1.823, 26.66], [-0.0, 1.698, 28.779], [1.598, 0.904, 29.258], [1.73, 0.857, 26.004], [-1.598, 4.612, 26.631], [-1.717, 4.679, 28.534], [-0.0, 3.72, 29.261], [-0.0, 3.822, 26.025], [3.182, 1.826, 26.677], [3.182, 1.835, 28.628], [4.766, 0.904, 29.258], [4.634, 0.857, 26.004], [1.598, 4.612, 26.631], [1.717, 4.679, 28.534], [3.182, 3.693, 29.186], [3.182, 3.661, 26.078]]}, "superlattice_after_relaxing": {"cell_A": [[6.364, 0.0, 0.0], [-3.182, 5.511, 0.0], [0.0, 0.0, 30.493]], "symbols": ["Al", "N", "Ga", "N", "Ga", "N", "Ga", "N", "Ga", "N", "Al", "N", "Ga", "N", "Ga", "N", "Ga", "N", "Ga", "N", "Al", "N", "Ga", "N", "Ga", "N", "Ga", "N", "Al", "N", "Ga", "N", "Al", "N", "Ga", "N", "Ga", "N", "Al", "N", "Ga", "N", "Ga", "N", "Ga", "N", "Ga", "N", "In", "N", "Al", "N", "Al", "N", "Al", "N", "Al", "N", "In", "N", "Al", "N", "Al", "N", "Al", "N", "Al", "N", "Al", "N", "Al", "N", "Al", "N", "Al", "N", "Al", "N", "Al", "N", "In", "N", "Al", "N", "Al", "N", "In", "N", "Al", "N", "Al", "N", "Al", "N", "Al", "N"], "positions_A": [[-0.001, 1.799, 1.296], [-0.002, 1.844, 3.203], [1.591, 0.913, 3.844], [1.566, 0.914, 0.65], [0.001, 1.838, 6.369], [-0.0, 1.838, 8.314], [1.59, 0.921, 8.935], [1.63, 0.935, 5.791], [-1.614, 4.586, 1.324], [-1.572, 4.563, 3.274], [0.004, 3.651, 3.81], [-0.0, 3.626, 0.861], [-1.576, 4.582, 6.368], [-1.582, 4.592, 8.32], [0.007, 3.671, 8.937], [0.039, 3.682, 5.716], [3.184, 1.831, 1.256], [3.185, 1.83, 3.209], [4.775, 0.909, 3.851], [4.799, 0.915, 0.646], [3.186, 1.828, 6.391], [3.183, 1.829, 8.283], [4.775, 0.912, 8.926], [4.737, 0.894, 5.809], [1.615, 4.588, 1.319], [1.574, 4.565, 3.265], [3.18, 3.656, 3.875], [3.183, 3.67, 0.584], [1.583, 4.584, 6.364], [1.582, 4.592, 8.262], [3.175, 3.674, 8.901], [3.149, 3.642, 5.828], [-0.001, 1.846, 11.505], [-0.001, 1.892, 13.425], [1.608, 0.923, 14.02], [1.551, 0.943, 10.897], [-1.592, 4.592, 11.483], [-1.565, 4.576, 13.438], [-0.001, 3.702, 14.039], [0.003, 3.636, 10.891], [3.182, 1.847, 11.466], [3.182, 1.859, 13.402], [4.754, 0.924, 14.022], [4.813, 0.94, 10.891], [1.591, 4.593, 11.489], [1.563, 4.576, 13.442], [3.182, 3.68, 14.063], [3.179, 3.683, 10.85], [-0.001, 1.839, 16.599], [-0.001, 1.708, 18.708], [1.596, 0.911, 19.185], [1.725, 0.866, 15.957], [-0.001, 1.81, 21.703], [-0.001, 1.822, 23.608], [1.617, 0.913, 24.13], [1.601, 0.903, 21.093], [-1.596, 4.62, 16.57], [-1.716, 4.685, 18.462], [-0.001, 3.728, 19.197], [-0.001, 3.833, 15.939], [-1.616, 4.594, 21.712], [-1.618, 4.593, 23.585], [-0.001, 3.697, 24.116], [-0.001, 3.675, 21.311], [3.181, 1.837, 16.615], [3.181, 1.842, 18.555], [4.765, 0.911, 19.185], [4.637, 0.866, 15.958], [3.181, 1.844, 21.649], [3.181, 1.853, 23.534], [4.746, 0.913, 24.131], [4.761, 0.903, 21.093], [1.594, 4.62, 16.57], [1.714, 4.685, 18.462], [3.181, 3.701, 19.115], [3.181, 3.675, 16.036], [1.614, 4.594, 21.712], [1.617, 4.593, 23.585], [3.181, 3.666, 24.171], [3.181, 3.68, 21.039], [-0.0, 1.825, 26.644], [0.0, 1.697, 28.747], [1.595, 0.903, 29.234], [1.731, 0.857, 25.994], [-1.597, 4.613, 26.622], [-1.715, 4.677, 28.515], [-0.0, 3.715, 29.247], [-0.0, 3.824, 26.013], [3.182, 1.825, 26.669], [3.182, 1.832, 28.607], [4.769, 0.903, 29.232], [4.633, 0.857, 25.994], [1.596, 4.613, 26.622], [1.715, 4.676, 28.515], [3.182, 3.691, 29.157], [3.182, 3.662, 26.07]]}, "run_times": ["r²SCAN+rVV10 relaxation of a strained layer in VASP, 2 runs (32 atoms): 1,285 to 1,568 s each on 16 vCPUs (AMD EPYC).", "r²SCAN and HSE06 levels of a strained layer in VASP, 2 runs (32 atoms): 1,230 to 2,444 s each on 16 vCPUs (AMD EPYC).", "r²SCAN levels of a strained layer, without and with spin–orbit coupling, in VASP, 2 runs (32 atoms): 554 to 875 s each on 16 vCPUs (AMD EPYC, Intel Xeon).", "r²SCAN relaxation of the superlattice in VASP, 2 runs (96 atoms): 1,560 to 3,544 s each on 60 vCPUs (AMD EPYC)."]}